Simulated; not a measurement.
{"series": "Scattering at NiSi(001), ending in Si that lies 0.59 Å above the next layer, of Ni, under a thin layer or a sheet", "what_changes": "the layer", "about": "These values are gathered from the members' own records, and the series may have further members that aren't given here. A pair of members is compared in the methods that have both. The methods disagree on it if two put it in opposite orders, each by more than any stated margin, and it's otherwise too close to tell if one is within that margin. Signs are counted likewise. A percentage is null where the mean size is within the margin. Agreement between methods doesn't show that they're right.", "quantities": [{"quantity": "drift_lost", "methods_and_checks": ["Plane-wave PAW DFT in the DFT code gave the probabilities with which the face reflects each Bloch state at the Fermi level of a half-infinite crystal into each other one. Boltzmann's equation then gave what that costs a current along the face, with the crystal's own band velocities and one mean free path for all states. Nothing is fitted. Structures were relaxed in r²SCAN (with rVV10 under a sheet), in cells about 1 nm wide, but for steps and ordered layers. A learned potential first relaxed any defects and roughness, and annealed or melted any cover that was laid at random, which may have ordered. All methods share those structures. Faces and their endings were chosen by their geometry, and not by their energies. drift_lost is 0 for a face that keeps every electron's velocity along it, and 1 for a diffuse one, and it passes 1 where electrons are turned back. One minus it is the specularity that gives a thick film the same resistivity under Fuchs' boundary condition on this crystal's own Fermi surface. That isn't the one that the free-electron formula would fit, nor the share that keeps its wavevector. The added resistivity times the thickness is for one such face on a film that is much thicker than the mean free path, and doesn't depend on that path. Both are means over the current's directions in the face, unless one is named. A point defect's cross-section is the rise in drift_lost over the flat bare face's, times the area for each defect. The atoms are frozen. Left out are roughness on scales beyond the cell, any conduction by surface states or by a covering layer itself, collisions while an electron lingers at the face, and a thin film's own quantised bands. This method missed its lab check. The main method differed from 14 measured rises in resistivity of thin single-crystal films, of 6 elemental metals, by a factor of 1.8 on average (all too low), with a guessed roughness or cover and the other face diffuse. In the one magnet it was over fourfold too low. It differed from 12 measured effects of covering or roughening a face by a factor of 2.0 on average, and on differences between one metal's covers did hardly better than predicting none. Nearly all of those measurements are from one laboratory. No compound has a firm check. Earlier calculations of scattering at faces missed too. For adsorbates in eight small cells, a cutoff of 570 eV, a thicker slab and a denser self-consistent mesh each moved drift_lost by at most 1.5%, four times the summed k-points by at most 3% (but one bare face's by 7%), and a deeper and finer relaxation by at most 6%. Cells 1.5 times as wide moved it by at most 3% for four rough faces and by +13% for an oxidised one, and raised four lone adsorbates' cross-sections by 0 to 23%. A smearing of 0.2 eV can itself change a face's reflections. Quantum wave packets, in tight-binding models fitted to DFT, were run on wide unrelaxed films 4 to 10 nm thick, with a lifetime of 15 fs. Their rise over the bulk's resistivity was the following multiple of this model's for the same finite film: 1.07 to 1.4 for rough Cu(111) and Cu(100), 1.4 to 1.6 for rough Rh(111), 1.6 to 2.4 for rough Mo(100), 0.8 to 0.9 for flat Cu(111), 1.2 to 1.3 for flat Rh(111), and 1.6 to 1.9 for flat Mo(100). On flat Cu(100) they gave a rise of 2 to 4%, where this model gives under 0.5%."], "members": [{"member": "flat and bare", "note": "In this cell the flat bare face is reconstructed, with its outermost atoms 0.31 Å rms off the crystal's period. It may differ in another cell or when warm. Its own record has a further doubt.", "r²SCAN": 0.427, "PBEsol": 0.422, "LAK": 0.421}, {"member": "a thin quenched layer of Al2O3", "note": "In this cell the flat bare face is reconstructed, with its outermost atoms 0.31 Å rms off the crystal's period. It may differ in another cell or when warm. Its own record has a further doubt.", "r²SCAN": 0.718, "PBEsol": 0.723, "LAK": 0.712}, {"member": "a thin quenched layer of TiN", "note": "In this cell the flat bare face is reconstructed, with its outermost atoms 0.31 Å rms off the crystal's period. It may differ in another cell or when warm. So thin a layer of TiN can crystallise as it cools, and its scattering then hangs on how its count of atoms fits the cell. Here each sample formed planes, of 23+23 or 22+24 atoms. Sample 1 of the layer is at least partly crystalline: in its most ordered slice of 16 heavy atoms, the strongest Bragg peak off the normal is 0.98 of the way from that of random places to a lattice's. Sample 2 of the layer is at least partly crystalline: in its most ordered slice of 16 heavy atoms, the strongest Bragg peak off the normal is 0.98 of the way from that of random places to a lattice's. Its two samples' drift_lost differs by 0.12. Its own record has a further doubt.", "r²SCAN": 0.675, "PBEsol": 0.685, "LAK": 0.668}], "agreement": {"margin": 0.02, "all methods": {"on_each_member's_sign": {"agree": 3, "disagree": 0}, "on_each_pair's_order": {"agree": 3, "disagree": 0}}, "PBEsol against r²SCAN": {"on_each_member's_sign": {"agree": 3, "disagree": 0}, "on_each_pair's_order": {"agree": 3, "disagree": 0}, "mean_difference": 0.00333, "mean_absolute_difference_as_percent_of_the_mean_size": 1.1, "mean_absolute_difference_in_changes_between_members_as_percent_of_their_mean_size": 5.2}, "LAK against r²SCAN": {"on_each_member's_sign": {"agree": 3, "disagree": 0}, "on_each_pair's_order": {"agree": 3, "disagree": 0}, "mean_difference": -0.00633, "mean_absolute_difference_as_percent_of_the_mean_size": 1.0, "mean_absolute_difference_in_changes_between_members_as_percent_of_their_mean_size": 0.3}}}]}